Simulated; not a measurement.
{"formula": "SrMoO3", "space_group": "C2/m", "property": "Raman spectrum", "method": {"name": "harmonic modes at Γ, from force constants by displacements in r²SCAN+U", "program": "The DFT code, with our own scripts for the modes and their symmetries", "known_error": "In our tests on 11 magnets with a gap, ten of them with a U, half of 62 measured Raman lines were met within 1.2%, and nine in ten within 3.8%."}, "notes": ["Only a few kinds of bond are examined in naming a mode's motion, so it may also stretch others.", "Scattering by magnons is left out.", "Wavevectors q are in the reciprocal axes of the conventional cell.", "The remaining notes are on the crystal's structure and ground state.", "The gap in r²SCAN+U may be too narrow, but a U on Mo or W can also open a gap in a crystal that is really a metal.", "r²SCAN+U can choose the wrong magnetic order, or give one to a crystal that really has none.", "With a U, an order of the d orbitals can distort a crystal far more than it really does."], "caution": "The crystal's structure or ground state is in some doubt; see the notes after the results.", "values": {"lines_allowed_by_symmetry": 12, "strongest_line_cm-1": null, "strongest_line_percent_of_area": null, "strongest_line_efficiency_1e-9_per_cm_per_sr": null, "total_efficiency_1e-9_per_cm_per_sr": null, "lines": [{"frequency_cm-1": 59, "symmetry": "Bg", "kinetic_energy_and_motion": "O 100%"}, {"frequency_cm-1": 64, "symmetry": "Ag", "kinetic_energy_and_motion": "O 91%"}, {"frequency_cm-1": 127, "symmetry": "Ag", "kinetic_energy_and_motion": "Sr 89%"}, {"frequency_cm-1": 131, "symmetry": "Bg", "kinetic_energy_and_motion": "Sr 100%"}, {"frequency_cm-1": 143, "symmetry": "Ag", "kinetic_energy_and_motion": "Sr 90%"}, {"frequency_cm-1": 195, "symmetry": "Ag", "kinetic_energy_and_motion": "O 90%"}, {"frequency_cm-1": 345, "symmetry": "Ag", "kinetic_energy_and_motion": "O 99%"}, {"frequency_cm-1": 380, "symmetry": "Ag", "kinetic_energy_and_motion": "O 100%"}, {"frequency_cm-1": 406, "symmetry": "Bg", "kinetic_energy_and_motion": "O 100%"}, {"frequency_cm-1": 646, "symmetry": "Bg", "kinetic_energy_and_motion": "O 100%; stretches Mo–O"}, {"frequency_cm-1": 689, "symmetry": "Bg", "kinetic_energy_and_motion": "O 100%; stretches Mo–O"}, {"frequency_cm-1": 1316, "symmetry": "Bg", "kinetic_energy_and_motion": "O 100%; stretches Mo–O"}], "optical_modes_by_where_symmetry_allows_them": {"Raman": "6Ag + 6Bg", "infrared": "6Au + 9Bu"}}, "structure": {"cell": {"a": 7.874, "b": 8.086, "c": 5.596, "beta": 133.94}, "sites": [["Sr", "4i", 0.2489, 0, 0.4986], ["Mo", "4e", 0.25, 0.25, 0], ["O", "4g", 0, 0.2223, 0], ["O", "4h", 0, 0.2142, 0.5], ["O", "4i", 0.3062, 0, 0.0582]], "relaxed_in": "r²SCAN+U (U = 2.7 eV on Mo)", "starting_structure": "a calculated one from the Materials Project"}, "ground_state": {"method": "r²SCAN+U", "program": "dft", "energy_above_hull_meV_per_atom": 9, "magnetic_order": "antiferromagnetic"}, "notes_on_the_results": {"notes": ["The lines' areas aren't calculated. The DFT code gives a magnet's only in a GGA, and in PBEsol without a U this one has no gap, or almost none.", "Its harmonic spectrum, by frozen waves, has a mode of 1611i cm⁻¹ at q = (0, 0, 1/2), so the crystal may distort at 0 K, and all of this is for the undistorted structure. With a Hubbard U, so large an imaginary mode, beside unusually noisy force constants, probably means that the electrons' calculated state is itself unstable, or nearly so, to an order of charges or orbitals that its cell or symmetry leaves out. It then doesn't show that the real crystal distorts. The numbers here are for that same state, and may be far off.", "The remaining notes are on the crystal's structure and ground state.", "The crystal's relaxation began in space group Imma with 10 atoms in the primitive cell, and didn't keep that symmetry.", "The crystal lies 9 meV per atom above another structure of this formula, one from the Materials Project in space group P-1.", "Against the structure on which the magnetic orders were first compared, the lowest one's relaxation strains the crystal by up to 1.3% and shifts atoms by up to 0.09 Å."]}, "run_times": {"this_property": ["r²SCAN+U finite-difference Γ-point phonons with their ground state, 2 runs (20 atoms, spin-polarised): 46 min (96 k-points) and 1.9 h (360 k-points) on 16 vCPUs (AMD EPYC).", "PBEsol single point (20 atoms, 32 k-points, spin-polarised): 10 s on 4 vCPUs (AMD EPYC).", "Together these used 42 vCPU-hours."]}}